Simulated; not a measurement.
{"formula": "Sr2Mg3ZnGe4", "space_group": "P-4m2", "property": "optical response and colour of a metal", "method": {"name": "r²SCAN", "program": "dft", "known_error": "In our tests on 21 metals, its reflectance near 633 nm missed the measured one by 4 percentage points in the median, but by 19 to 28 in copper, TiN and AuAl₂, and in an earlier test by 38 in VN."}, "notes": ["The spectrum is that of independent particles, without local fields or spin–orbit coupling. The free electrons' damping isn't calculated, but taken as 0.1 eV. The transitions between bands are smeared by 0.1 eV, and their lifetimes, which would smooth peaks and dips, are left out.", "A reflectance is a flat surface's at normal incidence, and the colour is that of its mirror reflection in daylight. They and ε are means over polarisations. The film is free-standing and has that mean ε, and the sunlight is AM1.5G. The sphere is far smaller than the wavelength, and a value for a range is a mean over photon energy. The dip is the lowest clear local minimum from 390 to 750 nm, and its place is only rough.", "The lowest plasmon is taken as the first energy at which ε₁ rises through zero with an ε₂ under 2, or under 5 if that zero is sharp. The strongest peak of energy loss can lie far higher. Over 8 eV ε₁ often grazes zero, so the plasmon can be many eV wide, and another zero could have counted. Its energy hasn't been tested against measurement."], "structure": {"cell": {"a": 4.482, "c": 11.214}, "sites": [["Sr", "2g", 0, 0.5, 0.2474], ["Mg", "1a", 0, 0, 0], ["Mg", "2g", 0, 0.5, 0.6337], ["Zn", "1b", 0.5, 0.5, 0], ["Ge", "1c", 0.5, 0.5, 0.5], ["Ge", "1d", 0, 0, 0.5], ["Ge", "2g", 0, 0.5, 0.8668]], "relaxed_in": "r²SCAN", "starting_structure": "a calculated one from the Alexandria database"}, "values": {"unscreened_plasma_energy_of_free_electrons_eV": 4.78, "least_unscreened_plasma_energy_over_polarisations_eV": 0.72, "polarisation_of_plasmon_and_onset": "across c", "lowest_plasmon_eV": 12.81, "interband_onset_eV": null, "reflectance_percent": {"450 nm": 51, "550 nm": 40, "633 nm": 38, "650 nm": 37}, "permittivity_at_633_nm": {"ε1": 11, "ε2": 11}, "dip_in_reflectance": {"wavelength_nm": 680, "reflectance_percent": 37}, "interband_ε2": {"0.5 eV": 20, "0.75 eV": 9.4, "1 eV": 5.5, "1.25 eV": 4.8, "1.5 eV": 5.5, "2 eV": 12, "3 eV": 23, "5 eV": 6.3}, "colour_CIELAB": {"L*": 70, "a*": 1, "b*": -11, "C*": 12}, "sunlight_absorbed_by_an_opaque_piece_percent": 47, "daylight_through_a_10_nm_film_percent": 29, "width_of_hyperbolic_range_eV": 1.11, "absorption_of_a_small_sphere_in_water_um2_per_um3": {"400 to 700 nm": 10, "700 to 1350 nm": 9.3}, "mean_interband_ε2_from_800_to_2500_nm": 7.8}, "ground_state": {"method": "r²SCAN", "program": "dft", "energy_above_hull_meV_per_atom": 73, "magnetic_order": "none"}, "notes_on_the_results": {"notes": ["The free electrons' plasma energy is 4.78 eV (5.8 across c and 0.7 along c). The plasmon is given for light polarised across c, where the crystal conducts best. That polarisation's ε₁ first rises through zero at 1.66 eV, but with an ε₂ of 6.5 that is too damped to count as a plasmon. The lowest zero that is sharp, or has little loss, is the plasmon at 12.81 eV.", "Up to 8 eV, the mean ε₂ of the transitions between bands has a local peak of 24 at 2.9 eV. For light polarised across c, the ε₂ of the transitions between bands is already over 1 at 0.3 eV, the lowest energy that is looked at, so no onset is given. A clear window, in which it stays under 1 just above the plasmon, is looked for only where the plasmon lies under 5 eV.", "At 633 nm, by axis, ε is 4.5 + 7.6i across c and 24 + 19i along c. Depending on the polarisation, it reflects 31% across c and 50% along c, a contrast of 19 points.", "Between 0.5 and 5 eV, a small sphere of it in water absorbs with its most prominent peak at 1.51 eV, where its cross-section for each volume is 18 μm² per μm³ and ε is −3.2 + 6.0i for the polarisation that absorbs most. By 5 eV that cross-section has risen further, to 83. The sphere's plasmon needs ε₁ near −3.5 and a small ε₂.", "From 0.3 eV, the lowest energy that is looked at, to 1.41 eV the crystal is hyperbolic: ε₁ is negative for one polarisation and positive for another, and in both larger in size than ε₂. The loss matters least at 0.84 eV, where ε is −43 + 14i across c and 17 + 4.0i along c. Its upper end is set by the negative ε₁, and just beyond it ε is −5.9 + 6.0i across c."]}, "run_times": {"this_property": ["r²SCAN single point with independent-particle optics (10 atoms, 256 k-points, 128-point k-mesh for the optics, 135 bands, k·p interpolation between the k-points): 1.9 min on 4 vCPUs (AMD EPYC)."]}}